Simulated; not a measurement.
{"formula": "ScRh3C", "space_group": "Pm-3m", "property": "Seebeck coefficient against doping and temperature", "of": {"carriers": "holes"}, "method": {"name": "Boltzmann equation at a constant relaxation time, on r²SCAN's bands with spin–orbit coupling", "program": "The DFT code and BoltzTraP2 26.3.1", "known_error": "In our tests on six undoped semimetals at 300 K, it had the wrong sign in four, and missed the measured coefficients by 9 to 177 μV/K. In later tests with the DFT code on ScAs and WSi₂, whose bands overlap by over 1 eV, it had the right signs, and missed their small coefficients by up to 7 μV/K. Our only test on a doped crystal whose bands overlap by over 0.1 eV in r²SCAN was Cu₃SbSe₄, which is really a semiconductor, and there it missed measured coefficients by up to 340 μV/K."}, "notes": ["BoltzTraP2 interpolated the bands from 279 k-points that symmetry leaves distinct, and misses further points near the edges by about 1 meV.", "Each mass is that of one parabolic band with as many holes and the same conductivity or Seebeck coefficient. Those are of the holes alone, and count the undoped crystal's own among them.", "While one sign of carrier conducts, the coefficient depends on how the relaxation time changes with energy, and not on its length. The second set of values has scattering in proportion to the density of states, which in doped crystals missed measurements by more, nearly always falling short, and sometimes had the wrong sign. Among undoped semimetals it had the measured sign in CoSi, NbP, NbAs, TaAs and ScAs, but on r²SCAN's bands not in Fe₂VAl.", "Doping only moves the Fermi level in the static crystal's bands, which is crude at 10²¹ per cm³. Phonon drag and polarons are left out, and whether the crystal can be so doped or so heated isn't calculated."], "caution": "Some of these results are doubtful; see the notes after them.", "values": {"net_doping_per_cm3": [1e+18, 1e+19, 1e+20, 1e+21], "seebeck_coefficient_microvolt_per_K": {"300 K": [2, 4, 32, 91], "600 K": [34, 35, 53, 124], "900 K": [37, 39, 50, 118]}, "seebeck_coefficient_with_scattering_by_density_of_states_microvolt_per_K": {"300 K": [60, 60, 40, -92], "600 K": [17, 17, 14, -36], "900 K": [-2, -2, -3, -15]}, "conductivity_over_relaxation_time_1e18_per_ohm_m_s": {"300 K": [16, 16, 17, 44], "600 K": [24, 24, 25, 42], "900 K": [35, 35, 35, 47]}, "undoped_seebeck_coefficient_microvolt_per_K": {"300 K": 2, "600 K": 33, "900 K": 37}, "undoped_seebeck_coefficient_with_scattering_by_density_of_states_microvolt_per_K": {"300 K": 60, "600 K": 17, "900 K": -2}, "undoped_conductivity_over_relaxation_time_1e18_per_ohm_m_s": {"300 K": 16, "600 K": 24, "900 K": 35}, "undoped_carriers_of_each_sign_per_cm3": {"300 K": 1.4e+20, "600 K": 2.8e+20, "900 K": 4.9e+20}, "fermi_level_below_the_valence_band_top_eV": {"300 K": [0.25, 0.26, 0.28, 0.37], "600 K": [0.24, 0.24, 0.25, 0.34], "900 K": [0.21, 0.21, 0.22, 0.3]}, "conductivity_mass_in_electron_masses": {"300 K": [0.31, 0.32, 0.34, 0.65], "600 K": [0.5, 0.5, 0.53, 0.75], "900 K": [0.71, 0.71, 0.73, 0.86]}, "seebeck_mass_in_electron_masses": {"300 K": [0.52, 0.54, 0.74, 3.3], "600 K": [1.3, 1.4, 1.5, 3.0], "900 K": [2.2, 2.2, 2.3, 3.1]}, "highest_power_factor_over_relaxation_time_1e10_W_per_m_K2_s": {"300 K": 36, "600 K": 65, "900 K": 65}, "doping_at_that_power_factor_per_cm3": {"300 K": 1e+21, "600 K": 1e+21, "900 K": 1e+21}, "seebeck_coefficient_at_that_power_factor_microvolt_per_K": {"300 K": 91, "600 K": 124, "900 K": 118}, "overlap_of_these_bands_eV": 0.28}, "structure": {"cell": {"a": 4.069}, "sites": [["Sc", "1a", 0, 0, 0], ["Rh", "3c", 0, 0.5, 0.5], ["C", "1b", 0.5, 0.5, 0.5]], "relaxed_in": "r²SCAN", "starting_structure": "a calculated one from the Materials Project"}, "ground_state": {"method": "r²SCAN", "program": "dft", "energy_above_hull_meV_per_atom": 75, "magnetic_order": "none"}, "notes_on_the_results": {"notes": ["The undoped crystal's own electrons and holes change the coefficient by 10 μV/K or more up to 10²⁰ per cm³ at 300 K, up to 10²¹ at 600 K and up to 10²¹ at 900 K, and the second set's often at heavier doping and lower temperature too. Those values hang on the overlap, and on giving electrons and holes the same relaxation time. r²SCAN can close a real gap. HSE06 gives these bands no gap.", "The bands have an overlap of 0.28 eV, against an overlap of 0.40 eV without spin–orbit coupling. A narrow gap or an overlap can change much with the method, and these results with it.", "Within 0.3 eV of their top, the valence bands have maxima at R (one valley). Valleys with a barrier of under 15 meV between them count as one.", "If the real crystal has a gap, even HSE06 may leave it too narrow or closed, since the structure was relaxed without one, which can move the bonds that set it.", "The undoped values hang on the overlap, and the coefficient above all on the assumption that electrons and holes have the same relaxation time. At 900 K the two sets disagree even in its sign, so the bands alone don't settle it.", "The highest power factor is sought among the dopings of 10¹⁷ to 10²¹ per cm³ that give the coefficient the carriers' own sign, and leave the Fermi level within 0.5 eV of the overlap. At 300, 600 and 900 K it is still rising at one of those limits. At 300 K its coefficient is under 100 μV/K in size, so the carriers' own conduction of heat would leave a poor thermoelectric."]}, "run_times": {"this_property": ["r²SCAN+SOC single point with band energies, 2 runs (5 atoms, 686 k-points): 12 s (bands at 16 k-points) and 15 s (bands at 35 k-points) on 4 vCPUs (AMD EPYC).", "r²SCAN+SOC single point with band energies, 2 runs (5 atoms, 686 k-points): 9 s (bands at 143 k-points) and 9 s (bands at 117 k-points) on 16 vCPUs (AMD EPYC).", "BoltzTraP2, band interpolation and Boltzmann transport (5 atoms, 7 bands, 279 irreducible k-points): 27 s on 4 vCPUs (AMD EPYC).", "BoltzTraP2, band interpolation and search for valleys (5 atoms, 7 bands, 279 irreducible k-points): 29 s on 4 vCPUs (AMD EPYC).", "Together these used 10 vCPU-minutes."]}}